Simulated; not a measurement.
{"formula": "ThZn4", "space_group": "I4/mmm", "property": "surface energy and work function", "of": {"face": "(0 0 1)", "terminations": ["Th, with Zn at 1.21 Å beneath it as cut", "Zn, with 2 Zn at 1.34 Å beneath it as cut"]}, "method": {"name": "r²SCAN on a slab", "program": "dft", "known_error": "In our r²SCAN tests, work functions were 0.2 eV too low on average and up to 0.7 (37 faces of 16 crystals), and five elements' mean surface energies within 21% of measurement; compounds' are untested."}, "notes": ["The surface stress is rough: in our test on one face of a metal, it went from 0.8 to 1.9 N/m with the mesh and the thickness.", "The cut breaks 44.2 Th–Zn (3.24 to 3.32 Å) and 5.5 Zn–Zn (2.42 Å) bonds per nm², for the two new faces together.", "The slab's two sides differ, so its energy and stress are their means, and any pair of numbers is in the order of the terminations.", "The slab is bare and stoichiometric. A learned potential (PET-OMat) chose its cut and starting positions, from which r²SCAN relaxed it, with its middle held. A reconstruction may have been missed, and no other thickness was tried.", "The values leave out spin–orbit coupling."], "values": {"mean_surface_energy_J_per_m2": 1.58, "work_function_eV": [2.81, 4.17], "mean_tensile_surface_stress_averaged_over_directions_N_per_m": 0.4, "outer_atoms_move_out_from_slab_middle_A": [{"Th": -0.39}, {"Zn": -0.03}]}, "structure": {"cell": {"a": 4.255, "c": 10.206}, "sites": [["Th", "2a", 0, 0, 0], ["Zn", "4d", 0, 0.5, 0.25], ["Zn", "4e", 0, 0, 0.3813]], "relaxed_in": "r²SCAN", "starting_structure": "a measured one from the Crystallography Open Database", "slab": {"atoms": 15, "thickness_A": 15.3, "surface_cell": {"a": 4.26, "b": 4.26, "gamma": 90.0}}}, "ground_state": {"method": "r²SCAN", "program": "dft", "energy_above_hull_meV_per_atom": 0, "magnetic_order": "none"}, "notes_on_the_results": {"notes": ["Another cut of this face gives 1.54 J/m², as the mean of its two sides.", "Another cut of this face gives 1.57 J/m²."]}, "run_times": {"this_property": ["The learned potential PET-OMat, first guess at the structure, which DFT may not use (5 atoms): 10 s on 4 vCPUs (AMD EPYC).", "The learned potential PET-OMat, screening and relaxations of candidate slabs, 3 runs (at most 112 atoms): from 32 s (1 face) to 4.6 min (13 faces) on 16 vCPUs (AMD EPYC), summing to 6.2 min.", "r²SCAN relaxation in a fixed cell (30 atoms, 42 k-points, cell with vacuum, 5 steps): 4 s on one H100 GPU.", "r²SCAN single point, 2 runs: 46 s (5 atoms, 2,340 k-points) and 2.1 min (30 atoms, 90 k-points, cell with vacuum) on 4 vCPUs (Intel Xeon 6975P-C).", "r²SCAN relaxation in a fixed cell, 4 runs (cell with vacuum): from 19 s (15 atoms, 81 k-points, 5 steps) to 1.7 min (30 atoms, 45 k-points, 8 steps) on 16 vCPUs (AMD EPYC), summing to 3.5 min.", "r²SCAN single point, 3 runs: from 14 s (5 atoms, 13×13×13 k-mesh) to 48 s (15 atoms, 169 k-points, cell with vacuum) on 4 vCPUs (AMD EPYC), summing to 1.7 min.", "r²SCAN single point, 4 runs: from 22 s (10 atoms, 1,183 k-points) to 60 s (30 atoms, 91 k-points, cell with vacuum) on 16 vCPUs, summing to 2.8 min.", "Together these used 3.6 vCPU-hours and 4 s of an H100.", "These runs were for 5 cuts of its faces together."]}}